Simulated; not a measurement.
{"fragment": "Ti(NH2)Cl3", "formula": "TiH2NCl3", "face": "TiN(100)", "about": "Part of a network of reactions for the thermal atomic layer deposition of TiN on itself. The slab was cut from the crystal at rev-vdW-DF2's lattice (a = 4.230 Å), and is 6.4 Å thick, with its lowest 50% of atoms held and N and Ti outermost. In rev-vdW-DF2 it had the lowest surface energy of 6 endings with the film's own formula, of 6 low-index faces that aren't polar, each in its smallest cell. In rev-vdW-DF2's tests of this slab with Cl, CO and an adatom, a finer k-mesh than the energies' moved an energy of adsorption by up to 0.03 eV (1.4%), a wider cell (where the site was the same) by 0.010 eV (0.5%), and more held layers by 0.12 eV (6.2%), where the percentages are of those energies' mean size. Its low work function can bring the program's warning of density in the vacuum, but 7.5 Å more vacuum moved the energies of NH₃, NH₂ and Br by under 0.001 eV (0.1% of their binding). Vibrations are taken on a rigid slab, so by the reduced mass the stretch of a bond to one of its N, other than H's, can be a quarter or more too low.", "method": "Plane-wave PAW DFT. rev-vdW-DF2 made the structures and vibrations, from starts that learned potentials proposed, and r²SCAN+rVV10, optB88-vdW and RPBE are single points on those structures. optB88-vdW is close kin to rev-vdW-DF2, so their agreement shows little, and RPBE has no dispersion, so it binds large fragments too weakly. A star marks what is adsorbed. Each fragment is alone in its cell on a clean face, where a film that grows is crowded and rough. Energies are electronic, with no zero-point energy unless they say so. The slab is Ti48N48, with its lowest 48 atoms held, in a cell of 1.07 nm² by 25 Å, with a dipole correction. Its k-mesh is 2×2 shifted for structures and 3×3 for energies, which are extrapolated from a Gaussian smearing of 0.2 eV. Each energy had a search for lower electronic states. rev-vdW-DF2's also tested for a magnet, and the other methods have spin only where it found one. Free molecules and solids were relaxed in rev-vdW-DF2 too, in cells and meshes of their own, and each method has one cutoff for them and the slab. Atoms count as bonded within 1.22 times the sum of their covalent radii plus 0.1 Å, and hollows of different stacking aren't told apart. Wavenumbers are with the slab held still, so by the reduced mass the stretch of a bond to one of its atoms is too low, by up to about half where that atom is much the lighter.", "search": "The learned potential PET-MAD relaxed 112 starts, which were made by docking it at random sites. It then tried 96 changes to the lowest. Another learned potential relaxed 144 more starts. DFT relaxed 2 of the proposed structures.", "known_errors": ["Against 9 binding energies of H, O and small molecules on Ru, Rh and Ir, derived from measurements, the mean absolute error was 0.33 eV (29% of the mean size) in rev-vdW-DF2, 0.49 (43%) in r²SCAN+rVV10, 0.33 (29%) in optB88-vdW and 0.29 (25%) in RPBE. In rev-vdW-DF2, all of them were too strong. RPBE's error is mostly that of NH₃ and two alkanes, which it binds too weakly or not at all. In rev-vdW-DF2, 7 differences between them of over 0.2 eV (0.61 on average) were 25% off, and 100% had the right sign. So rev-vdW-DF2 missed our pass mark (0.2 eV and 25%, with differences under 50% off and 85% right in sign). Trends between faces are barely tested. No measured case had a halogen, a precursor or a large ligand, or was on Mo or a compound.", "In all 26 whole reactions that were checked against tabulated enthalpies (of metal halides, carbonyls and RuO₄), all four methods put the way from the gaseous precursor to the film too far uphill, by a mean 1.6 to 1.9 eV a molecule (47% to 57% of the mean size). Their spread doesn't show this error, and how it's shared among the steps is unknown.", "A random 75 early fragments were searched again, about three times as hard and from another seed. In rev-vdW-DF2 that found a state over 0.1 eV lower (3% of a mean formation energy) in 6 of them, by at most 0.8 eV. The larger ones among them had had about 50 to 65 starts on PET-MAD, where later ones have 112."], "formation_energy_eV": {"reaction": "Ti(solid) + 3 HCl(g) + NH3(g) → Ti(NH2)Cl3* + 2 H2(g)", "rev-vdW-DF2": -8.0, "r²SCAN+rVV10": -8.75, "optB88-vdW": -8.41, "RPBE": -6.06, "range": "2.69 eV, 34% of their mean size (0.75 eV without RPBE)", "signs": "agree"}, "in_rev-vdW-DF2": {"bonded": "Ti to 1 N and 4 Ti; Cl to 1 Ti (×3); N to 1 Ti", "bonds_to_the_slab_Å": {"Ti1–N(s)": [1.94], "Ti1–Ti(s)": [2.95, 3.0, 3.0, 3.0], "Cl2–Ti(s)": [2.54], "Cl3–Ti(s)": [2.53], "Cl4–Ti(s)": [2.54], "N5–Ti(s)": [2.17]}, "own_bonds_Å": {"Ti1–Cl2": 2.38, "Ti1–Cl3": 2.41, "Ti1–Cl4": 2.38, "Ti1–N5": 2.06, "N5–H6": 1.02, "N5–H7": 1.02}, "bader_charge_e": -0.8, "bader_charges_e": {"Ti1": 1.75, "Cl2": -0.67, "Cl3": -0.67, "Cl4": -0.67, "N5": -1.25, "H6": 0.35, "H7": 0.35}, "work_function_eV": {"clean": 3.17, "with_it": 3.98}, "d_band_centre_of_the_bonded_atoms_when_clean_eV": 0.79, "largest_move_of_a_slab_atom_Å": 0.18, "wavenumbers_cm-1": "81 95 95 150 160 171 177 184 224 249 279 324 337 373 512 540 666 669 1473 3367 3455", "structure_Å": "Ti1 0.00 0.00 2.01; Cl2 -0.52 2.27 2.50; Cl3 2.31 0.46 2.50; Cl4 0.40 -2.30 2.50; N5 -2.01 -0.41 2.18; H6 -2.26 -1.31 2.61; H7 -2.59 0.32 2.61; Ti(s) 2.16 0.44 -0.02; Ti(s) -2.13 -0.43 0.01; Ti(s) 0.44 -2.15 -0.03; Ti(s) -0.42 2.15 -0.03; N(s) 0.02 0.00 0.07"}, "run_times": ["a search for a fragment's poses with the learned potential PET-MAD (103 atoms): 411 s on 16 vCPUs (AMD EPYC).", "relaxations with a learned potential, and not DFT (103 atoms): 16 s on one shared H100.", "rev-vdW-DF2 relaxation of a slab, 3 runs (96 to 103 atoms): 72 to 980 s each on 16 vCPUs (AMD EPYC, Intel Xeon).", "rev-vdW-DF2 single point on a slab, with a search for lower electronic states, 3 runs (96 to 103 atoms): 53 to 339 s each on 16 vCPUs (AMD EPYC, Intel Xeon).", "r²SCAN+rVV10 single point on a slab, with a search for lower electronic states, 2 runs (96 to 103 atoms): 141 to 695 s each on 16 vCPUs (AMD EPYC, Intel Xeon).", "optB88-vdW single point on a slab, with a search for lower electronic states, 2 runs (96 to 103 atoms): 53 to 65 s each on 16 vCPUs (AMD EPYC).", "RPBE single point on a slab, with a search for lower electronic states, 2 runs (96 to 103 atoms): 57 to 125 s each on 16 vCPUs (AMD EPYC, Intel Xeon).", "rev-vdW-DF2 force constants of an adsorbate by finite differences in the DFT code, 2 runs (103 atoms): 341 to 476 s each on 16 vCPUs (AMD EPYC, Intel Xeon)."]}